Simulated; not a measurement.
{"formula": "Hf2O(PO4)2", "space_group": "Cmce", "property": "effective masses", "method": {"name": "r²SCAN without spin–orbit coupling or phonons, as the bare bands' conductivity masses, averaged over each edge's carriers at 300 K", "program": "The DFT code and BoltzTraP2 26.3.1", "known_error": "We have no test on bands as narrow as its holes', whose masses depend strongly on the functional, and whose real carriers often hop as small polarons, while in our tests the electrons' masses of 12 semiconductors were 8% off HSE06's."}, "notes": ["A carrier's mass is the harmonic mean over directions.", "The distance to the next band is the least at one k-point, among the states within 0.1 eV of the edge.", "Values are capped at 50 mₑ. A heavier mass is only rough, and the interpolation's noise can make it far too light.", "Coordinates of k are in the reciprocal axes of the conventional cell.", "The remaining notes are on the crystal's structure and ground state.", "The gap in r²SCAN is typically 20 to 30% too narrow, by our tests."], "caution": "Some of these results are doubtful; see the notes after them.", "structure": {"cell": {"a": 6.61, "b": 8.661, "c": 11.864}, "sites": [["Hf", "8f", 0, 0.2059, 0.0621], ["P", "8f", 0, 0.1066, 0.3527], ["O", "4a", 0, 0, 0], ["O", "8f", 0, 0.0639, 0.6229], ["O", "8f", 0, 0.1383, 0.228], ["O", "16g", 0.1761, 0.1913, 0.415]], "relaxed_in": "r²SCAN", "starting_structure": "a calculated one from the Materials Cloud three-dimensional crystals database, as copied in the data set Massive Atomic Diversity"}, "values": {"electron_mass_mₑ": 1.7, "electron_masses_by_direction_mₑ": {"along b": 1.1, "along a": 1.3, "along c": "over 50"}, "electron_density_of_states_mass_mₑ": 6.2, "effective_density_of_conduction_states_at_300_K_per_cm3": 3.8e+20, "conduction_bottom_at": "zone-boundary point k = (0.5, 0.5, 0.5)", "distance_to_the_next_conduction_band_eV": 0.0, "hole_mass_mₑ": 3.3, "hole_masses_by_direction_mₑ": {"along a": 1.9, "along b": 2.8, "along c": 36}, "hole_density_of_states_mass_mₑ": 5.4, "effective_density_of_valence_states_at_300_K_per_cm3": 3.2e+20, "valence_top_at": "zone-boundary point k = (0, 0, 0.5)", "distance_to_the_next_valence_band_eV": 0.0}, "ground_state": {"method": "r²SCAN", "program": "dft", "energy_above_hull_meV_per_atom": 5, "magnetic_order": "none"}, "notes_on_the_results": {"notes": ["Electrons, whose edge lies at the zone-boundary point k = (0.5, 0.5, 0.5): 1.05 mₑ along b, 1.28 along a and 68 along c, with a harmonic mean of 1.72. Their density-of-states mass, with all bands and valleys, is 6.17 mₑ. Two bands meet at the edge.", "Two bands meet at the valence top.", "HSE06 puts the valence top at Γ, so the holes' masses may differ from these.", "The remaining notes are on the crystal's structure and ground state.", "The crystal lies 5 meV per atom above another structure of this formula, one from the Materials Project in space group C2/m."]}, "run_times": {"this_property": ["r²SCAN single point with band energies, 5 runs (26 atoms, 30 k-points): from 11 s (bands at 40 k-points) to 39 s (bands at 320 k-points) on 16 vCPUs (AMD EPYC), summing to 2.3 min.", "r²SCAN single point with band energies (26 atoms, 30 k-points, bands at 2 k-points): 11 s on 4 vCPUs (AMD EPYC).", "BoltzTraP2, band interpolation and Boltzmann transport (26 atoms, 10 bands, 492 irreducible k-points): 5 s on 4 vCPUs (AMD EPYC).", "Together these used 38 vCPU-minutes."]}}